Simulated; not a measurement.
{"what": "The passage of one Bi atom through graphene with a six-atom hole (one ring).", "series": ["Metals through graphene with a six-atom hole (one ring) (the metal changes)", "Bi through openings in graphene (the opening changes)", "Bi through sheets with a six-atom hole (one ring) (the sheet changes)"], "method": "Plane-wave PAW DFT in our DFT code, with a smooth cutoff about 390 eV, Gaussian smearing of 0.05 eV, a dipole correction and a search for lower electronic states at each minimum and top. Structures, and every value that names no other method, are from r²SCAN+rVV10 on a shifted 2×2 k-mesh, at its own lattice constant. The values of HSE06+rVV10, rev-vdW-DF2, RPBE are single points at those structures, and not their own minima or saddles. HSE06's rVV10 has our DFT code's own fitted damping. RPBE has no dispersion. Each value under energies includes the change that r²SCAN+rVV10 gave on a shifted 4×4 k-mesh. The periodic cell is neutral, with one guest, and the sheet free-standing, with no substrate, metal film or field. Energies are static, with no zero-point or thermal terms, and with collinear spin and no spin–orbit coupling.", "search": "The learned potential PET-MAD-S 1.6 proposed the structures: it dropped the atom on up to ten spots of each face (or of one, where they're alike) and put it at 16 random places in the sheet, all within 3.4 Å of the defect's middle. The minima and tops given here were then relaxed in r²SCAN+rVV10, with every atom free and the cell fixed, the tops by a climbing elastic band. The atom was also dropped into the widest channel, and straight over the potential's best landing, in r²SCAN+rVV10 itself. The path is the lowest over all those hops, which may be joined through copies by symmetry. Hops that looked far lower than the highest weren't climbed. No path was tried on which the atom stays behind in place of one of the sheet's, so a lower route may exist.", "lab_check": "The barriers are unchecked, as we found no measured one for a metal's passage through a known opening. Against related measurements, mostly on supported sheets or bulk crystals, r²SCAN+rVV10 missed two of our marks. Taking a top under the free atom's energy plus 0.3 eV as passable, it gave 4 of 5 reported outcomes (3 of them inferred with DFT's help), but not the only one that was blocked, Au at bilayer silica. For K on graphene it gave a binding 46% (0.46 eV) stronger, and a height just over 7% lower, than those on graphite, against marks of 25% and 7%. It met our marks on 6 bond lengths in graphene's holes (1.2% off on average; 4 are EXAFS fits of N-doped carbon powders) and on adatoms' sites and magnetism (5 of 6 right, but not Co's site).", "known_errors": "The search can miss a lower path or minimum. A second one, with other random starts and twice the effort, moved 5 of 58 random cases' barriers by over 0.1 eV: one down by 0.4 eV (53%), and four up by 8 to 14%. Another learned potential led DFT to a barrier over 0.1 eV lower in 2 of 27 (by 4 to 5%), and to such a deeper minimum in 1 of 28 (by 7% of its binding). Cells about twice as large moved 10 barriers by 0.05 eV on average (1.5% of their mean, but 45% of the smallest), and their binding energies by up to 7%, though the cases that depend most on the k-mesh weren't among them. In 4 cases VASP, on the same structures, differed by up to 0.02 eV in the barrier (at most 8%) and up to 0.13 eV in the binding energy (29% of that one).", "definitions": "A minimum counts if the guest has pulled none of the sheet's atoms from its place and lies within 4.2 Å of the defect's axis, or else only where no other was found. A landing is the lowest such one that an atom dropped from that side relaxed into, which can lie within the sheet, or at which the proposed paths stopped at over 0.5 Å from the middle on that side, if the way from there has the same top. A barrier is the path's top over that landing, so it leaves out the energy to get away again afterwards. The binding energy is the free atom's and the empty sheet's, less that of the deepest minimum that counts, which needn't lie on the path. A height is over the sheet's middle plane, as that lies about the atom. The solid metal is rhombohedral Bi.", "doubts": ["Some of these results are doubtful; see the notes after them."], "empty_sheet": {"cell": "C66", "unstrained_lattice_constant_A": 2.455, "faces_are_alike": true, "widest_straight_channel_radius_to_the_nuclei_A": 2.92, "buckling_A": 0.0, "cell_moment_muB": {"r²SCAN+rVV10": 0.0, "HSE06+rVV10": 0.0, "rev-vdW-DF2": 0.0, "RPBE": 0.0}, "work_function_of_the_upper_face_eV": 4.36, "about": "This is the lowest form that was found from starts near the plain cut. One whose atoms have hopped to other sites could be lower.", "largest_move_as_the_opening_relaxed_A": 0.09}, "free_atom_moment_muB": {"r²SCAN+rVV10": 3.0, "HSE06+rVV10": 3.0, "rev-vdW-DF2": 3.0, "RPBE": 3.0}, "outcome": "In r²SCAN+rVV10 the cell's moment is 1 μB at the upper landing and 3 at the top, so the barrier assumes that the spin changes freely on the way. In r²SCAN+rVV10 the opening holds the atom 5.2 eV more tightly than the perfect sheet does, so getting away costs more than passing.", "energies": {"barrier_from_above_eV": {"r²SCAN+rVV10": 0.18, "HSE06+rVV10": 0.19, "rev-vdW-DF2": 0.49, "RPBE": 0.52}, "binding_energy_eV": {"r²SCAN+rVV10": 5.35, "HSE06+rVV10": 5.7, "rev-vdW-DF2": 6.19, "RPBE": 5.29}, "top_over_the_free_atom_eV": {"r²SCAN+rVV10": -5.17, "HSE06+rVV10": -5.51, "rev-vdW-DF2": -5.7, "RPBE": -4.77}, "deepest_minimum_over_the_solid_metal_eV": {"r²SCAN+rVV10": -2.8}, "top_over_the_solid_metal_eV": {"r²SCAN+rVV10": -2.62}, "deepest_minimum_over_an_adatom_on_the_perfect_sheet_eV": {"r²SCAN+rVV10": -5.17, "HSE06+rVV10": -5.51, "rev-vdW-DF2": -6.01, "RPBE": -5.41}, "top_over_an_adatom_on_the_perfect_sheet_eV": {"r²SCAN+rVV10": -4.99, "HSE06+rVV10": -5.31, "rev-vdW-DF2": -5.52, "RPBE": -4.89}}, "agreement": {"barrier_from_above": "The 4 functionals span 0.34 eV (189% of r²SCAN+rVV10's value), and agree on the sign.", "binding_energy": "The 4 functionals span 0.90 eV (17% of r²SCAN+rVV10's value), and agree on the sign.", "top_over_the_free_atom": "The 4 functionals span 0.93 eV (18% of r²SCAN+rVV10's value), and agree on the sign."}, "landing_from_above": {"height_A": 0.64, "nearest_neighbours_A": {"C": [2.17]}, "guest_hirshfeld_moment_muB": 0.18, "guest_bader_charge_e": 1.02, "largest_move_of_a_sheet_atom_A": 0.33, "cell_moment_muB": {"r²SCAN+rVV10": 1.0, "HSE06+rVV10": 1.0, "rev-vdW-DF2": 1.0, "RPBE": 1.0}, "work_function_of_the_upper_face_eV": 4.41}, "top_of_the_path": {"height_A": 0.11, "nearest_neighbours_A": {"C": [2.25, 2.29]}, "guest_hirshfeld_moment_muB": 0.83, "guest_bader_charge_e": 0.84, "largest_move_of_a_sheet_atom_A": 0.09, "cell_moment_muB": {"r²SCAN+rVV10": 3.0, "HSE06+rVV10": 3.0, "rev-vdW-DF2": 3.0, "RPBE": 3.0}, "work_function_of_the_upper_face_eV": 4.44, "energy_of_bending_the_sheet_alone_eV": 0.17}, "path": {"about": "From above to below, in r²SCAN+rVV10, without the finer mesh. Energies count from the landing from above, and the images' include the smearing's entropy.", "steps": [{"minimum_eV": 0.0, "height_A": 0.64, "nearest_neighbours_A": {"C": [2.17]}}, {"hop": "climbed", "top_eV": 0.17, "images_height_A": [0.64, 0.55, 0.11, -0.48, -0.64], "images_eV": [0.0, 0.05, 0.17, 0.08, 0.0], "images_cell_moment_muB": [1.0, 1.0, 3.0, 1.0, 1.0]}, {"minimum_eV": 0.0, "height_A": -0.64, "nearest_neighbours_A": {"C": [2.17]}}], "crosses_this_far_from_the_axis_A": 0.7}, "structures": {"about": "Cartesian positions in Å, from r²SCAN+rVV10, of the guest and of 24 of the sheet's atoms about its way.", "cell": [[14.728, 0.0, 0.0], [-7.364, 12.755, 0.0], [0.0, 0.0, 14.0]], "empty": ["C -1.22 3.55 0.00", "C 0.00 2.92 0.00", "C 2.46 -2.83 0.00", "C 3.69 -3.55 0.00", "C 2.53 -1.46 0.00", "C 2.53 1.46 0.00", "C 3.68 0.71 0.00", "C 1.22 3.55 0.00", "C 2.46 2.83 0.00", "C 3.68 -0.71 0.00", "C 4.92 -1.42 0.00", "C 4.92 1.42 0.00", "C -3.69 -3.55 0.00", "C -3.68 0.71 0.00", "C -1.23 -4.97 0.00", "C -2.46 -2.83 0.00", "C -1.22 -3.55 0.00", "C -3.68 -0.71 0.00", "C -2.53 -1.46 0.00", "C -2.53 1.46 0.00", "C -2.46 2.83 0.00", "C 1.23 -4.97 0.00", "C 0.00 -2.92 0.00", "C 1.22 -3.55 0.00"], "landing_from_above": ["Bi 0.00 -0.78 0.70", "C -1.22 3.56 -0.07", "C 0.00 2.94 -0.09", "C 2.43 -2.83 0.09", "C 3.67 -3.54 0.05", "C 2.40 -1.43 0.02", "C 2.52 1.48 -0.08", "C 3.66 0.71 -0.05", "C 1.22 3.56 -0.07", "C 2.46 2.84 -0.07", "C 3.62 -0.73 -0.01", "C 4.88 -1.42 0.00", "C 4.90 1.41 -0.05", "C -3.67 -3.54 0.05", "C -3.66 0.71 -0.05", "C -1.23 -4.99 0.10", "C -2.43 -2.83 0.09", "C -1.21 -3.58 0.19", "C -3.62 -0.73 -0.01", "C -2.40 -1.43 0.02", "C -2.52 1.47 -0.08", "C -2.46 2.84 -0.07", "C 1.23 -4.99 0.10", "C 0.00 -2.92 0.33", "C 1.21 -3.58 0.19"], "top_of_the_path": ["Bi 0.31 -0.63 0.12", "C -1.22 3.55 -0.01", "C 0.00 2.93 -0.01", "C 2.46 -2.84 0.01", "C 3.69 -3.55 0.00", "C 2.45 -1.44 0.02", "C 2.54 1.47 0.00", "C 3.68 0.70 0.01", "C 1.23 3.55 -0.01", "C 2.46 2.84 0.00", "C 3.65 -0.73 0.01", "C 4.90 -1.42 0.00", "C 4.91 1.42 0.00", "C -3.68 -3.55 0.00", "C -3.68 0.71 -0.01", "C -1.22 -4.96 0.01", "C -2.45 -2.84 0.01", "C -1.20 -3.54 0.02", "C -3.68 -0.72 0.00", "C -2.53 -1.47 0.00", "C -2.54 1.47 -0.01", "C -2.46 2.84 -0.01", "C 1.23 -4.97 0.00", "C 0.02 -2.86 0.03", "C 1.22 -3.56 0.02"]}, "notes_on_the_results": {"doubts": ["The top is a crossing of two electronic states, and not a smooth saddle. Other functionals would put that crossing elsewhere, so their single points there are probably too low."]}, "run_times": ["relaxation with r²SCAN+rVV10 in our DFT code (2 atoms): 4 s on 8 vCPUs (AMD EPYC).", "starting structures, relaxed by the learned potential PET-MAD-S 1.6 (66 atoms): 50 s on 4 vCPUs (AMD EPYC).", "r²SCAN+rVV10 relaxations in our DFT code, with searches for lower electronic states, 24 runs (66 to 67 atoms): 93 to 1,173 s each on 16 vCPUs (AMD EPYC, Intel Xeon).", "a search for resting places and paths, by the learned potential PET-MAD-S 1.6 (67 atoms): 151 s on 8 vCPUs (AMD EPYC).", "r²SCAN+rVV10 climbing elastic band in our DFT code, with a search for lower electronic states at its top, 2 runs (67 atoms): 763 to 1,108 s each on 16 vCPUs (AMD EPYC).", "single points in our DFT code, with searches for lower electronic states, by r²SCAN+rVV10, rev-vdW-DF2, RPBE, 4 runs (1 to 67 atoms): 38 to 499 s each on 16 vCPUs (AMD EPYC).", "HSE06+rVV10 single point in our DFT code, started from r²SCAN+rVV10's, with searches for lower electronic states, 4 runs (1 to 67 atoms): 12 to 33 s each on one H200.", "single points in our DFT code, with searches for lower electronic states, by r²SCAN+rVV10 (66 atoms): 105 s on 16 vCPUs (Intel Xeon).", "r²SCAN+rVV10 relaxation of the solid metal in our DFT code (2 atoms): 11 s on 8 vCPUs (AMD EPYC)."]}